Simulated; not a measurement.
{"material": "amorphous HfO₂", "defect": "N in place of O", "method": "These results are calculated by density functional theory, in the hybrid HSE06 unless a key names another functional. The film is modelled by 6 periodic cells, with no surface, which were chosen from 12 for a low energy and a wide gap. First the learned potential PET-MAD-S 1.6 quenched them from the melt at about 70 K/ps, with springs to keep hot anions from pairing. r²SCAN then aged each by keeping whichever of over 100 local disturbances lowered it, and r²SCAN+rVV10 relaxed it to zero stress. Plain r²SCAN then relaxed its atoms once more. Each site is a random O atom of a cell. The film only relaxes about the defect, and isn't melted or annealed with it, so an impurity that was there during growth may be bonded otherwise. Our plane-wave PAW DFT code relaxed each charge at fixed volume and spin, first in r²SCAN (500 eV) from distorted starts and from the neighbouring charges' structures, and then in HSE06 (450 eV) from the best of those, at Γ. Spin–orbit coupling and zero-point motion are left out. Charged cells have Kumagai and Oba's correction, and vertical levels that of Gake et al., both in our own code, with the film's dielectric constants from perturbation theory in r²SCAN, at Γ in one to three of its cells.", "known_error": "In our tests, mostly on vacancies, H and main-group guests in oxides and nitrides, a site's thermodynamic level in HSE06 moved by 0.05 eV in VASP at the same structures (root mean square), by 0.2 in a cell four times as large, and by 0.2 with 60% more starts, which moved a mean of six sites by 0.1. Most hardly moved, and a few by 1 eV or more. Those starts moved HSE06's vertical levels by 0.4 eV, and formation energies in both HSE06 and r²SCAN by 0.2, apart from two sites in Si₃N₄. Where we compared them, HSE06's gaps of such cells lay from about 1.5 eV under measured ones (SiO₂ and AlN) to about 1 over (Nb₂O₅), so whether a level near an edge is in a real film's gap isn't settled.", "check_against_measurements": "In HSE06, eleven vertical levels in amorphous oxides were 0.9 eV from measured absorption, photoemission and detrapping energies (root mean square), which misses our bar of 0.6, though an absorption also has the attraction that these leave out. The error in a change was 1.2 eV, against 2.1 for predicting none. HSE06's thermodynamic levels in two silicate glasses failed against redox potentials in melts: under 80% of pairs were in order, and changes were worse than predicting none. A melt compensates each charge and these cells don't, and the errors follow the defect's charge, by about 1 eV for each unit.", "definitions": "A level is the Fermi level at which two relaxed charges are equal in energy, whatever barrier lies between them. A vertical level keeps the atoms of its first charge, and has no attraction between electron and hole. Each method's edges are its own highest filled and lowest empty levels of the same cell with nothing added. They can be tail states, and they and the film's own traps can lie on the miscoordinated atoms that a fast quench leaves. U is the level at which a charge gains an electron less that at which it loses one. It is given only at sites where every carrier is on or beside the defect, so its mean needn't be the difference of the mean levels. A carrier counts as spread if under about half of it lies in a sphere of 15 atoms' volume. So small a cell can't hold a shallow, hydrogen-like state. A state with no unpaired electron is spin-restricted. Each method has its own state of each charge, which is the lowest that it found, except that one with a spread carrier has to be 0.7 eV lower to count, and one with a carrier trapped elsewhere 0.5 eV. Charges that weren't tried can be lower, as the film itself can trap further carriers. A bond is any contact within 0.45 Å of the covalent radii's sum that no third atom bridges at over 80°. Formation energies have the Fermi level at the method's own valence edge, and exchange atoms with N₂ molecules and O₂ molecules. They leave out what the glass itself gained, where undoing the defect shows a gain. An atom's spin or share is that in its Voronoi cell.", "charges_tried": ["+1", "0", "−1"], "site": "4 of 6", "place_angstrom": [6.19, 3.38, 10.49], "bonds_of_the_O_that_was_there_in_r2scan": "Hf at 2.17, Hf at 2.20, Hf at 2.30, Hf at 2.42 Å", "the_host_cells_atoms_by_number_of_bonds_in_r2scan": {"Hf": {"5": 1, "6": 12, "7": 23}, "O": {"2": 1, "3": 48, "4": 23}}, "structure_before_relaxing_made_from_the_r2scan_host": {"lattice_angstrom": [[10.731, 0.354, -0.204], [0.352, 11.184, -0.263], [-0.196, -0.263, 11.079]], "positions_angstrom": {"Hf1": [8.15, 4.39, 10.36], "Hf2": [6.52, 8.17, 0.96], "Hf3": [5.05, 9.75, 4.28], "Hf4": [5.68, 4.62, 1.51], "Hf5": [9.13, 2.59, 6.93], "Hf6": [9.93, 0.0, 9.22], "Hf7": [9.82, 0.9, 3.98], "Hf8": [9.76, 9.43, 1.29], "Hf9": [4.0, 7.22, 2.78], "Hf10": [4.37, 0.43, 7.4], "Hf11": [1.1, 4.89, 3.71], "Hf12": [6.21, 9.71, 9.57], "Hf13": [2.88, 9.16, 7.96], "Hf14": [6.88, 1.65, 9.15], "Hf15": [8.8, 4.62, 2.67], "Hf16": [0.75, 5.02, 8.54], "Hf17": [2.84, 2.95, 1.49], "Hf18": [4.22, 3.53, 9.6], "Hf19": [8.93, 1.56, 1.19], "Hf20": [5.09, 0.73, 1.25], "Hf21": [7.72, 10.66, 6.11], "Hf22": [0.79, 6.07, 0.69], "Hf23": [3.02, 6.62, 5.92], "Hf24": [1.5, 8.84, 3.81], "Hf25": [3.48, 6.77, 10.52], "Hf26": [1.32, 0.41, 6.57], "Hf27": [8.81, 7.66, 9.38], "Hf28": [3.44, 3.35, 5.3], "Hf29": [8.58, 8.11, 4.08], "Hf30": [6.67, 1.88, 3.67], "Hf31": [6.2, 4.93, 4.94], "Hf32": [9.03, 5.56, 6.01], "Hf33": [1.25, 0.03, 1.23], "Hf34": [10.7, 8.42, 6.75], "Hf35": [1.67, 1.64, 9.66], "Hf36": [5.88, 6.75, 8.15], "O37": [5.63, 9.95, 0.49], "O38": [5.1, 6.67, 1.01], "O39": [7.47, 6.11, 9.5], "O40": [10.81, 1.42, 2.28], "O41": [2.19, 3.48, 8.79], "O42": [7.95, 0.95, 5.09], "O43": [9.07, 11.05, 2.36], "O44": [10.54, 1.93, 5.62], "O45": [8.76, 2.49, 3.21], "O46": [7.03, 6.04, 6.59], "O47": [2.13, 6.72, 3.82], "O48": [0.91, 9.97, 7.49], "O49": [4.83, 2.74, 2.04], "O50": [7.5, 5.55, 1.09], "O51": [7.88, 6.13, 4.14], "O52": [3.53, 10.28, 5.97], "O53": [2.49, 0.38, 8.3], "O54": [5.38, 7.78, 9.98], "O55": [5.5, 0.1, 5.78], "O56": [1.67, 4.58, 1.75], "O57": [1.22, 2.21, 0.44], "O58": [6.34, -0.13, 8.14], "O59": [2.55, 7.16, 1.2], "O60": [5.06, 2.26, 8.2], "O61": [8.18, 8.28, 2.1], "O62": [4.12, 7.58, 7.42], "O63": [6.98, 1.55, 1.65], "O64": [10.22, 4.3, 7.11], "O65": [2.44, 3.2, 3.6], "O66": [2.91, 1.73, 6.24], "O67": [9.73, 9.28, 8.5], "O68": [1.78, 5.71, 10.11], "O69": [10.23, 11.03, 0.0], "O70": [3.05, 0.75, 1.72], "O71": [9.72, 6.76, 7.74], "O72": [7.91, 3.78, 5.74], "O73": [10.1, 5.19, 10.02], "O74": [3.5, 1.85, 10.62], "O75": [8.49, 0.78, 7.7], "O76": [9.36, 9.54, 5.64], "O77": [4.84, 5.41, 3.28], "O78": [4.58, 10.01, 8.48], "O79": [1.73, 8.3, 5.84], "O80": [1.09, 10.66, 4.57], "O81": [3.34, 9.27, 3.18], "O82": [6.86, 3.97, 3.11], "O83": [3.91, 4.5, 0.41], "O84": [5.89, 0.49, 10.49], "O85": [5.64, 8.46, 2.71], "O86": [1.08, 9.51, 1.84], "O87": [5.39, 2.95, 4.89], "O88": [10.1, 4.61, 4.29], "O89": [7.15, 8.39, 8.21], "O90": [10.33, 7.99, -0.09], "O91": [2.65, 8.36, 9.71], "O92": [4.42, 7.64, 4.81], "O93": [6.98, 9.12, 4.89], "O94": [10.78, 1.75, 8.21], "O95": [1.06, -0.29, 10.27], "O96": [4.49, 5.06, 6.08], "O97": [8.91, 12.51, 9.95], "O98": [8.02, 9.16, -0.31], "O99": [4.52, 5.47, 9.13], "O100": [-0.42, 8.39, 3.39], "O101": [1.52, 6.6, 7.56], "O102": [5.43, 0.21, 3.24], "O103": [2.0, 4.79, 5.6], "O104": [8.94, 3.34, 11.97], "O105": [10.29, 6.02, 2.15], "O106": [8.04, 3.32, 8.59], "O107": [10.03, 7.14, 5.25], "N108": [6.19, 3.38, 10.49]}}, "gap_in_hse06_ev": 5.55, "gap_in_r2scan_ev": 4.42, "levels": [{"charges": "+1/0", "above_valence_edge_in_hse06_ev": 1.42, "below_conduction_edge_in_hse06_ev": 4.13, "above_valence_edge_in_r2scan_ev": 0.51}, {"charges": "0/−1", "above_valence_edge_in_hse06_ev": 1.45, "below_conduction_edge_in_hse06_ev": 4.1, "above_valence_edge_in_r2scan_ev": 0.74}], "vertical_levels": [{"from_charge": "0", "to_charge": "−1", "above_valence_edge_in_hse06_ev": 2.72, "below_conduction_edge_in_hse06_ev": 2.83}, {"from_charge": "−1", "to_charge": "0", "above_valence_edge_in_hse06_ev": 0.26, "below_conduction_edge_in_hse06_ev": 5.29}], "u_by_charge_in_hse06_ev": {"0": 0.03}, "states_in_hse06": [{"charge": "+1", "unpaired_electrons": 0, "carriers": "on or beside the defect", "lowest_of_the_charges_tried_at_fermi_levels": "below 1.42 eV", "formation_energy_in_hse06_ev": 3.74, "formation_energy_in_r2scan_ev": 4.57, "correction_included_in_hse06_ev": 0.08, "bonds_of_the_added_N": "O at 1.53, Hf at 2.16, Hf at 2.19, Hf at 2.25, Hf at 2.80 Å", "new_bonds_between_anions": ["O106–N108 at 1.54 Å"], "other_minima": [{"uncorrected_energy_over_this_in_hse06_ev": 0.8, "unpaired_electrons": 2}], "unpaired_electrons_tried_in_either_method": [0, 2], "starts": {"HSE06": 2, "r²SCAN": 12}, "largest_force_ev_per_angstrom": 0.022, "relaxed_positions_of_atoms_that_moved_over_0.15_angstrom": {"Hf1": [8.18, 4.53, 10.58], "Hf5": [9.27, 2.5, 6.65], "O39": [7.49, 6.24, 9.67], "O44": [10.67, 1.94, 5.44], "O64": [10.06, 4.26, 7.27], "O75": [8.42, 0.96, 7.68], "O94": [10.82, 1.69, 8.03], "O97": [9.01, 12.75, 9.85], "O106": [7.14, 3.69, 8.97], "N108": [6.34, 3.39, 10.24]}}, {"charge": "0", "unpaired_electrons": 1, "carriers": "on or beside the defect", "lowest_of_the_charges_tried_at_fermi_levels": "above 1.42 eV and below 1.45 eV", "formation_energy_in_hse06_ev": 5.16, "formation_energy_in_r2scan_ev": 5.08, "bonds_of_the_added_N": "Hf at 2.24, Hf at 2.28, Hf at 2.28, Hf at 2.40 Å", "atoms_with_most_spin": [{"atom": "N108", "spin": 0.85}], "unpaired_electrons_tried_in_either_method": [1], "starts": {"HSE06": 1, "r²SCAN": 14}, "largest_force_ev_per_angstrom": 0.042}, {"charge": "−1", "unpaired_electrons": 0, "lowest_of_the_charges_tried_at_fermi_levels": "above 1.45 eV", "formation_energy_in_hse06_ev": 6.61, "formation_energy_in_r2scan_ev": 5.82, "correction_included_in_hse06_ev": 0.08, "bonds_of_the_added_N": "Hf at 2.11, Hf at 2.13, Hf at 2.21, Hf at 2.29 Å", "unpaired_electrons_tried_in_either_method": [0], "starts": {"HSE06": 1, "r²SCAN": 7}, "largest_force_ev_per_angstrom": 0.035}]}